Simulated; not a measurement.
{"formula": "BaLaPt8B2", "space_group": "P6/mmm", "property": "Bader charges", "method": {"name": "r²SCAN, with Bader's analysis of the density", "program": "our DFT code", "known_error": "In our tests on over 100 crystals, our DFT code's and VASP's mean charges of an element differed by 0.01 e in the median, and by about 0.3 e at most, in perchlorates, where our DFT code's match a calculation with all the electrons."}, "notes": ["Sites are numbered by element in the order of the structure's list, and are given only where an element's atoms differ by 0.05 e or more.", "A Bader charge is not an oxidation state: in a salt it's usually smaller, and in an alloy it also counts how the atoms share the space.", "Our own script averages the atoms' charges, and gives any maximum of the density on a bond between two like atoms of a non-metal or metalloid to those atoms.", "Electrons between the atoms, as in an electride, count as an atom's unless the density has a maximum there.", "The values leave out spin–orbit coupling."], "structure": {"cell": {"a": 5.569, "c": 7.593}, "sites": [["Ba", "1a", 0, 0, 0], ["La", "1b", 0, 0, 0.5], ["Pt", "2d", "1/3", "2/3", 0.5], ["Pt", "6i", 0.5, 0, 0.2001], ["B", "2c", "1/3", "2/3", 0]], "relaxed_in": "r²SCAN", "starting_structure": "a calculated one from the Open Quantum Materials Database"}, "values": {"mean_charges_e": {"Ba": 1.28, "La": 1.78, "Pt": -0.45, "B": 0.29}, "charges_of_unlike_sites_e": {"Pt1": -0.51, "Pt2": -0.44}, "mean_basin_volumes_Å3": {"Ba": 20.0, "La": 21.1, "Pt": 18.7, "B": 6.5}}, "ground_state": {"method": "r²SCAN", "program": "our DFT code", "energy_above_hull_meV_per_atom": 33, "magnetic_order": "none"}, "run_times": {"this_property": ["Our DFT code, r²SCAN single point with Bader charges (12 atoms, 567 k-points): 48 s on 4 vCPUs (Intel Xeon)."]}}